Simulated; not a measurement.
{"subject": "A step of wet etching: the Si–N bond of SiF₃–N(SiH₃)₂, attacked in water by water, with no further water molecules", "context": "The cluster is a free molecule that stands for one site of silicon nitride, with no lattice to hold it. The etchant is met in rinses and every aqueous bath. Clusters and etchants are crossed systematically, so this needn't be a workable etch, and one step's rate isn't a film's etch rate.", "cluster_smiles": "F[Si:1](F)(F)[N:2]([SiH3])[SiH3]", "etchant_smiles": "[OH2:3]", "numbered_atoms": "1 is the centre, 2 leaves it, and 3 or an atom like it attacks. Protons on N, O, S and halogens are free to move, so the names are of the starting forms.", "total_charge": 0, "method": {"search": "A learned potential (OrbMol-v2), with a correction for the solvent that we fitted to DFT, searched at random for the complexes, intermediates and saddles, with protons passing directly or by way of the other molecules. It kept only paths on which the named etchant breaks the named bond, though a water may bind the centre too, and which leave the cluster's other bonds whole. So an attack by another of the molecules, on another bond or on a capping group may be faster. Most of that search ran on a quicker network that we taught to copy the potential, which then refined the lowest. All structures are closed shells, so no path by way of radicals, or of the solid's own electrons and holes, was searched.", "structures_and_vibrations": "B3LYP-D4 in PySCF, in a C-PCM continuum of water with SMD's radii (but at least 2 Å for metals), then converged the lowest candidates, followed each saddle downhill to both its ends by relaxations in short steps, and gave the vibrations, by differences of its forces. Its basis is def2-SVP on H to F, and def2-TZVP on heavier atoms without the main groups' f functions, with diffuse functions on N, chalcogens and halogens. Every structure, vibration and energy here is from DFT or beyond. ", "energies": "Final energies are single points by PySCF, in the def2-TZVPD basis with density fitting, in SMD's continuum of water at 25 °C, with SMD18's radii for Br and I and at least 2 Å for each metal. Elements past Kr have def2's scalar-relativistic core potentials, and there is no other relativity, no spin–orbit coupling and no counterpoise correction. The second continuum is C-PCM, with 1.2 times the van der Waals radii (1.32 Å for H, and at least 2.4 Å for metals) and no surface tensions. The values in a vacuum are on the same structures. There most ions with two or more negative charges don't bind their last electrons, which only the basis holds in. CCSD(T) is a composite estimate of its basis limit in a vacuum, with ωB97M-V's solvation energy added: Hartree–Fock in quadruple zeta, MP2's correlation extrapolated from triple and quadruple zeta (both by PySCF), and Psi4's DLPNO-CCSD(T) less its local MP2 in triple zeta, with its normal cut-offs, but for a tight one on pairs and looser ones on triples. The bases are jun-cc-pV(n+d)Z for H, B to F and Al to Cl, cc-pwCVnZ for the d block, and aug-cc-pwCVnZ less its highest diffuse shell for the heavier p block, with core potentials from Cu on. The d block's outer cores and the heavier p block's d shells are correlated, and other cores are frozen. On 14 small reactions of ours, the local approximation was 0.014 eV (0.6% of their mean size) from canonical CCSD(T) on average, and at most 0.04 eV (3%), and bound every complex a little too weakly.", "charges_and_bond_orders": "Charges, Wiberg's bond orders (both in intrinsic atomic orbitals) and frontier levels are ωB97M-V's in SMD. Atoms are numbered by their lines in that point's own structure, and angles are in degrees.", "free_energies": "A free energy adds to each method's energy the zero-point and thermal terms of a rigid rotor and harmonic oscillator, with Grimme's free-rotor entropy for soft modes, at 1 mol/L. Each state is the lowest arrangement that was found for it, with no symmetry number or entropy of conformers, so values are for one bond. Changes of conformer and of hydrogen bonds, the moves of protons away from an intermediate's centre or within the reactants' and products' complexes, and a metal's uptake of water are all taken to be fast.", "barriers_and_rates": "The barrier is the largest rise in free energy along the path, from the separate reactants, their complex, or any intermediate that is reached before that rise's top. B3LYP-D4, with estimated thermal terms, judges which minima off the path are so reached. But where such a minimum seemed deep enough to raise the barrier, and its way in lay within about 30 kJ/mol of that top, ωB97M-V at 25 °C settles it for all methods. Every method's barrier is along the path that is lowest by ωB97M-V, which needn't be its own lowest. Rates are Eyring's, with no tunnelling or recrossing. The continuum is that of pure water at 25 °C at every temperature, which is a rough stand-in for a hot or concentrated bath, and its own entropy is counted in the energy. Bringing molecules together costs a gas's entropy here, so a barrier from the separate reactants probably grows too fast with temperature, by roughly 15 kJ/mol in 100 K, and these rates give no reliable activation energy."}, "known_errors": "These calculations missed their check against measurements, in every method. On 31 measured rates of molecules in water, ωB97M-V's barriers are 13 kJ/mol (17%) off on average, which is over a hundredfold in rate. It orders 49 of 53 clearly different pairs of molecules' rates rightly, but its differences are about as far off as the measured ones are large. Against 19 etch rates of Si, Ge and their compounds, each taken as one site's barrier, it's 27 kJ/mol (30%) off, and orders only 16 of 21 clear pairs rightly, so it doesn't predict selectivities. Its 22 activation energies are 30 kJ/mol (51%) too low on average. No molecule tested an oxidation, fluoride's attack on Si, or any bond of Si or Ge but Si–O, and nothing tested HfO₂, ZrO₂, a low-k film or any III–V compound but AlN. For Si–N bonds, ωB97M-V's barriers are 38 kJ/mol (40%) too low on average against six etch rates of silicon nitride, and they wrongly make it faster than silica in dilute HF. In our own tests, three new searches in place of the one, with an earlier and less thorough way of following them up, moved 102 barriers by 4 kJ/mol (6%) on average, 13 of them by over 10, and by at most 26. Converging and vibrating the structures again in a triple-zeta basis on every atom moved 21 smaller cases' barriers by 1.2 kJ/mol (1.4%) on average, and by at most 4. The forces leave out the grid's response. Adding it, on a finer grid, moved 34 structures' free energies by 0.3 kJ/mol on average (0.4% of a typical barrier), and by at most 3.", "separate_reactants": {"about": "The zero of every level is the cluster alone at 1 mol/L, and the etchant together with its waters at 55.3 mol/L, each in the continuum.", "cluster": {"centre": "Si2", "centre's_charge": 2.08, "centre's_neighbours": [{"atoms": "Si2–N5", "group": "N(Si)(Si), which leaves", "length_ang": 1.675, "bond_order": 0.83, "charge": -1.36, "hydrogen_bonds_accepted": 0}, {"atoms": "Si2–F1", "group": "F", "length_ang": 1.591, "bond_order": 0.66, "charge": -0.56, "hydrogen_bonds_accepted": 0, "angle_from_the_leaving_atom": 114}, {"atoms": "Si2–F3", "group": "F", "length_ang": 1.592, "bond_order": 0.65, "charge": -0.56, "hydrogen_bonds_accepted": 0, "angle_from_the_leaving_atom": 110}, {"atoms": "Si2–F4", "group": "F", "length_ang": 1.592, "bond_order": 0.66, "charge": -0.56, "hydrogen_bonds_accepted": 0, "angle_from_the_leaving_atom": 114}], "highest_filled_eV": -10.519, "lowest_empty_eV": 0.73}, "etchant_with_its_waters": {"molecules": "H₂O", "highest_filled_eV": -11.678}}, "mechanism": "associative: the centre takes a new group, and the bond breaks afterwards", "lowest_path_found": [{"point": "the reactants' complex", "molecules": "Si₃H₆NF₃ + H₂O", "free_energy_at_25_C_kJ_per_mol": {"ωB97M-V": 17.7, "PBE0-D3(BJ)": 21.4, "r²SCAN-D4": 17.4, "LC-ωPBE-D3(BJ)": 21.8, "CCSD(T)": 21.3, "ωB97M-V in C-PCM": 16.4}, "energy_without_thermal_terms_by_ωB97M-V_kJ_per_mol": -12.9, "centre": "Si2", "centre's_charge": 2.05, "centre's_neighbours": [{"atoms": "Si2–N5", "group": "N(Si)(Si), which leaves", "length_ang": 1.679, "bond_order": 0.83, "charge": -1.35, "hydrogen_bonds_accepted": 0}, {"atoms": "Si2–F1", "group": "F", "length_ang": 1.592, "bond_order": 0.65, "charge": -0.57, "hydrogen_bonds_accepted": 0, "angle_from_the_leaving_atom": 117}, {"atoms": "Si2–F3", "group": "F", "length_ang": 1.588, "bond_order": 0.66, "charge": -0.56, "hydrogen_bonds_accepted": 0, "angle_from_the_leaving_atom": 115}, {"atoms": "Si2–F4", "group": "F", "length_ang": 1.604, "bond_order": 0.63, "charge": -0.57, "hydrogen_bonds_accepted": 0, "angle_from_the_leaving_atom": 109}]}, {"point": "saddle 1", "what": "Between the two ends of its descents, Si2–O8 forms.", "unstable_mode_per_cm": "96i", "that_mode_mostly_changes": ["Si2–O8"], "free_energy_at_25_C_kJ_per_mol": {"ωB97M-V": 23.7, "PBE0-D3(BJ)": 29.2, "r²SCAN-D4": 24.8, "LC-ωPBE-D3(BJ)": 28.2, "CCSD(T)": 31.0, "ωB97M-V in C-PCM": 23.4}, "energy_without_thermal_terms_by_ωB97M-V_kJ_per_mol": -15.0, "centre": "Si2", "centre's_charge": 2.02, "centre's_neighbours": [{"atoms": "Si2–N5", "group": "N(Si)(Si), which leaves", "length_ang": 1.691, "bond_order": 0.8, "charge": -1.35, "hydrogen_bonds_accepted": 0}, {"atoms": "Si2–F1", "group": "F", "length_ang": 1.63, "bond_order": 0.59, "charge": -0.59, "hydrogen_bonds_accepted": 0, "angle_from_the_leaving_atom": 102}, {"atoms": "Si2–F3", "group": "F", "length_ang": 1.603, "bond_order": 0.64, "charge": -0.57, "hydrogen_bonds_accepted": 0, "angle_from_the_leaving_atom": 121}, {"atoms": "Si2–F4", "group": "F", "length_ang": 1.601, "bond_order": 0.64, "charge": -0.57, "hydrogen_bonds_accepted": 0, "angle_from_the_leaving_atom": 119}, {"atoms": "Si2–O8", "group": "OH₂", "length_ang": 2.32, "bond_order": 0.19, "charge": -0.71, "hydrogen_bonds_accepted": 0, "angle_from_the_leaving_atom": 84}]}, {"point": "intermediate 1", "what": "an adduct", "molecules": "Si₃H₈NOF₃", "free_energy_at_25_C_kJ_per_mol": {"ωB97M-V": 22.9, "PBE0-D3(BJ)": 27.9, "r²SCAN-D4": 23.6, "LC-ωPBE-D3(BJ)": 26.0, "CCSD(T)": 30.9, "ωB97M-V in C-PCM": 24.7}, "energy_without_thermal_terms_by_ωB97M-V_kJ_per_mol": -17.0, "centre": "Si2", "centre's_charge": 2.01, "centre's_neighbours": [{"atoms": "Si2–N5", "group": "N(Si)(Si), which leaves", "length_ang": 1.701, "bond_order": 0.79, "charge": -1.35, "hydrogen_bonds_accepted": 0}, {"atoms": "Si2–F1", "group": "F", "length_ang": 1.646, "bond_order": 0.57, "charge": -0.6, "hydrogen_bonds_accepted": 0, "angle_from_the_leaving_atom": 99}, {"atoms": "Si2–F3", "group": "F", "length_ang": 1.613, "bond_order": 0.63, "charge": -0.58, "hydrogen_bonds_accepted": 0, "angle_from_the_leaving_atom": 121}, {"atoms": "Si2–F4", "group": "F", "length_ang": 1.61, "bond_order": 0.63, "charge": -0.58, "hydrogen_bonds_accepted": 0, "angle_from_the_leaving_atom": 121}, {"atoms": "Si2–O8", "group": "OH₂", "length_ang": 2.121, "bond_order": 0.27, "charge": -0.68, "hydrogen_bonds_accepted": 0, "angle_from_the_leaving_atom": 86}]}, {"point": "saddle 2", "what": "Between the two ends of its descents, H15 moves from O8 to N5.", "unstable_mode_per_cm": "1388i", "that_mode_mostly_changes": ["N5–H15", "O8–H15"], "free_energy_at_25_C_kJ_per_mol": {"ωB97M-V": 113.9, "PBE0-D3(BJ)": 109.0, "r²SCAN-D4": 103.0, "LC-ωPBE-D3(BJ)": 110.9, "CCSD(T)": 124.5, "ωB97M-V in C-PCM": 115.1}, "energy_without_thermal_terms_by_ωB97M-V_kJ_per_mol": 86.4, "centre": "Si2", "centre's_charge": 2.02, "centre's_neighbours": [{"atoms": "Si2–N5", "group": "N(Si)(Si), which leaves", "length_ang": 1.895, "bond_order": 0.52, "charge": -1.28, "hydrogen_bonds_accepted": 0}, {"atoms": "Si2–F1", "group": "F", "length_ang": 1.621, "bond_order": 0.61, "charge": -0.57, "hydrogen_bonds_accepted": 0, "angle_from_the_leaving_atom": 94}, {"atoms": "Si2–F3", "group": "F", "length_ang": 1.622, "bond_order": 0.61, "charge": -0.57, "hydrogen_bonds_accepted": 0, "angle_from_the_leaving_atom": 94}, {"atoms": "Si2–F4", "group": "F", "length_ang": 1.651, "bond_order": 0.58, "charge": -0.61, "hydrogen_bonds_accepted": 0, "angle_from_the_leaving_atom": 167}, {"atoms": "Si2–O8", "group": "OH₂", "length_ang": 1.734, "bond_order": 0.56, "charge": -0.75, "hydrogen_bonds_accepted": 0, "angle_from_the_leaving_atom": 77}], "other_changing_bonds": [{"atoms": "N5–H15", "length_ang": 1.423, "bond_order": 0.31}, {"atoms": "O8–H15", "length_ang": 1.144, "bond_order": 0.47}]}, {"point": "intermediate 2", "what": "an adduct", "molecules": "Si₃H₈NOF₃", "free_energy_at_25_C_kJ_per_mol": {"ωB97M-V": 1.5, "PBE0-D3(BJ)": 5.0, "r²SCAN-D4": 0.1, "LC-ωPBE-D3(BJ)": 0.8, "CCSD(T)": 9.5, "ωB97M-V in C-PCM": 1.8}, "energy_without_thermal_terms_by_ωB97M-V_kJ_per_mol": -43.1, "centre": "Si2", "centre's_charge": 2.01, "centre's_neighbours": [{"atoms": "Si2–N5", "group": "NH(Si)(Si), which leaves", "length_ang": 2.004, "bond_order": 0.41, "charge": -1.1, "hydrogen_bonds_accepted": 0}, {"atoms": "Si2–F1", "group": "F", "length_ang": 1.628, "bond_order": 0.59, "charge": -0.58, "hydrogen_bonds_accepted": 0, "angle_from_the_leaving_atom": 87}, {"atoms": "Si2–F3", "group": "F", "length_ang": 1.625, "bond_order": 0.6, "charge": -0.59, "hydrogen_bonds_accepted": 0, "angle_from_the_leaving_atom": 87}, {"atoms": "Si2–F4", "group": "F", "length_ang": 1.664, "bond_order": 0.57, "charge": -0.62, "hydrogen_bonds_accepted": 0, "angle_from_the_leaving_atom": 179}, {"atoms": "Si2–O8", "group": "OH", "length_ang": 1.644, "bond_order": 0.73, "charge": -0.9, "hydrogen_bonds_accepted": 0, "angle_from_the_leaving_atom": 86}]}, {"point": "saddle 3", "what": "Between the two ends of its descents, Si2–N5 breaks.", "unstable_mode_per_cm": "110i", "that_mode_mostly_changes": ["Si2–N5"], "free_energy_at_25_C_kJ_per_mol": {"ωB97M-V": 6.8, "PBE0-D3(BJ)": 11.9, "r²SCAN-D4": 3.5, "LC-ωPBE-D3(BJ)": 12.6, "CCSD(T)": 13.2, "ωB97M-V in C-PCM": 5.1}, "energy_without_thermal_terms_by_ωB97M-V_kJ_per_mol": -29.4, "centre": "Si2", "centre's_charge": 2.09, "centre's_neighbours": [{"atoms": "Si2–N5", "group": "NH(Si)(Si), which leaves", "length_ang": 2.632, "bond_order": 0.13, "charge": -1.16, "hydrogen_bonds_accepted": 0}, {"atoms": "Si2–F1", "group": "F", "length_ang": 1.592, "bond_order": 0.64, "charge": -0.56, "hydrogen_bonds_accepted": 0, "angle_from_the_leaving_atom": 78}, {"atoms": "Si2–F3", "group": "F", "length_ang": 1.591, "bond_order": 0.65, "charge": -0.57, "hydrogen_bonds_accepted": 0, "angle_from_the_leaving_atom": 77}, {"atoms": "Si2–F4", "group": "F", "length_ang": 1.611, "bond_order": 0.63, "charge": -0.59, "hydrogen_bonds_accepted": 0, "angle_from_the_leaving_atom": 177}, {"atoms": "Si2–O8", "group": "OH", "length_ang": 1.609, "bond_order": 0.79, "charge": -0.89, "hydrogen_bonds_accepted": 0, "angle_from_the_leaving_atom": 78}]}, {"point": "the products' complex", "molecules": "SiHOF₃ + Si₂H₇N", "free_energy_at_25_C_kJ_per_mol": {"ωB97M-V": -9.2, "PBE0-D3(BJ)": -14.6, "r²SCAN-D4": -19.3, "LC-ωPBE-D3(BJ)": -8.4, "CCSD(T)": -8.6, "ωB97M-V in C-PCM": -12.8}, "energy_without_thermal_terms_by_ωB97M-V_kJ_per_mol": -39.0, "centre": "Si2", "centre's_charge": 2.13, "centre's_neighbours": [{"atoms": "Si2–N5", "group": "NH(Si)(Si), which leaves", "length_ang": 3.786, "bond_order": 0, "charge": -1.15, "hydrogen_bonds_accepted": 1}, {"atoms": "Si2–F1", "group": "F", "length_ang": 1.586, "bond_order": 0.66, "charge": -0.57, "hydrogen_bonds_accepted": 0}, {"atoms": "Si2–F3", "group": "F", "length_ang": 1.59, "bond_order": 0.65, "charge": -0.57, "hydrogen_bonds_accepted": 0}, {"atoms": "Si2–F4", "group": "F", "length_ang": 1.59, "bond_order": 0.65, "charge": -0.57, "hydrogen_bonds_accepted": 0}, {"atoms": "Si2–O8", "group": "OH", "length_ang": 1.583, "bond_order": 0.86, "charge": -0.93, "hydrogen_bonds_accepted": 0}]}], "barrier": {"at_25_C_kJ_per_mol": {"ωB97M-V": 113.9, "PBE0-D3(BJ)": 109.0, "r²SCAN-D4": 103.0, "LC-ωPBE-D3(BJ)": 110.9, "CCSD(T)": 124.5, "ωB97M-V in C-PCM": 115.1}, "range_over_the_methods_kJ_per_mol": 21.5, "that_range_as_percent_of_ωB97M-V's_barrier": 19, "by_ωB97M-V_it_runs": "from the separate reactants to saddle 2", "its_parts_by_ωB97M-V_kJ_per_mol": {"energy_in_a_vacuum": 98.1, "the_continuum": -11.7, "zero_point_energy": -0.3, "thermal_enthalpy": -3.5, "minus_T_times_entropy": 31.4}, "the_same_rise_by_the_structures'_B3LYP-D4_kJ_per_mol": 119.4}, "rates": [{"celsius": 25, "barrier_by_ωB97M-V_kJ_per_mol": 113.9, "log10_of_the_rate_per_second_in_pure_water": {"ωB97M-V": -7.2, "PBE0-D3(BJ)": -6.3, "r²SCAN-D4": -5.3, "LC-ωPBE-D3(BJ)": -6.6, "CCSD(T)": -9.0, "ωB97M-V in C-PCM": -7.4}}, {"celsius": 80, "barrier_by_ωB97M-V_kJ_per_mol": 119.7, "log10_of_the_rate_per_second_in_pure_water": {"ωB97M-V": -4.8, "PBE0-D3(BJ)": -4.1, "r²SCAN-D4": -3.2, "LC-ωPBE-D3(BJ)": -4.4, "CCSD(T)": -6.4, "ωB97M-V in C-PCM": -5.0}}, {"celsius": 160, "barrier_by_ωB97M-V_kJ_per_mol": 128.0, "log10_of_the_rate_per_second_in_pure_water": {"ωB97M-V": -2.5, "PBE0-D3(BJ)": -1.9, "r²SCAN-D4": -1.2, "LC-ωPBE-D3(BJ)": -2.1, "CCSD(T)": -3.8, "ωB97M-V in C-PCM": -2.6}}], "another_path": {"mechanism": "associative: the centre takes a new group, and the bond breaks afterwards", "points": ["the reactants' complex", {"point": "saddle 4", "what": "Between the two ends of its descents, Si2–O8 forms and H15 moves from O8 to N5.", "unstable_mode_per_cm": "1490i", "that_mode_mostly_changes": ["N5–H15", "O8–H15"], "free_energy_at_25_C_kJ_per_mol": {"ωB97M-V": 114.4, "PBE0-D3(BJ)": 107.6, "r²SCAN-D4": 102.3, "LC-ωPBE-D3(BJ)": 110.2, "CCSD(T)": 125.1, "ωB97M-V in C-PCM": 114.0}, "energy_without_thermal_terms_by_ωB97M-V_kJ_per_mol": 86.2, "centre": "Si2", "centre's_charge": 2.01, "centre's_neighbours": [{"atoms": "Si2–N5", "group": "N(Si)(Si), which leaves", "length_ang": 1.827, "bond_order": 0.57, "charge": -1.25, "hydrogen_bonds_accepted": 0}, {"atoms": "Si2–F1", "group": "F", "length_ang": 1.611, "bond_order": 0.63, "charge": -0.58, "hydrogen_bonds_accepted": 0, "angle_from_the_leaving_atom": 116}, {"atoms": "Si2–F3", "group": "F", "length_ang": 1.654, "bond_order": 0.56, "charge": -0.61, "hydrogen_bonds_accepted": 0, "angle_from_the_leaving_atom": 94}, {"atoms": "Si2–F4", "group": "F", "length_ang": 1.618, "bond_order": 0.63, "charge": -0.58, "hydrogen_bonds_accepted": 0, "angle_from_the_leaving_atom": 126}, {"atoms": "Si2–O8", "group": "OH₂", "length_ang": 1.842, "bond_order": 0.46, "charge": -0.81, "hydrogen_bonds_accepted": 0, "angle_from_the_leaving_atom": 77}], "other_changing_bonds": [{"atoms": "N5–H15", "length_ang": 1.306, "bond_order": 0.4}, {"atoms": "O8–H15", "length_ang": 1.237, "bond_order": 0.39}]}, "intermediate 2", "saddle 3", "the products' complex"], "barrier_at_25_C_kJ_per_mol": {"ωB97M-V": 114.4, "PBE0-D3(BJ)": 107.6, "r²SCAN-D4": 102.3, "LC-ωPBE-D3(BJ)": 110.2, "CCSD(T)": 125.1, "ωB97M-V in C-PCM": 114.0}}, "net_reaction": {"about": "That bond's reaction with the neutral reagent, between separate molecules in the continuum with no explicit water, each at 1 mol/L but for water, which is pure. Against eight measured equilibria, ωB97M-V's net reactions are 28 kJ/mol (109%) too favourable for the four in which HF replaces a borate's OH, and 6 (47%) off on average for the rest.", "smiles": "F[Si](F)(F)N([SiH3])[SiH3] + O >> O[Si](F)(F)F + [SiH3]N[SiH3]", "free_energy_at_25_C_kJ_per_mol": {"ωB97M-V": -38.2, "PBE0-D3(BJ)": -36.5, "r²SCAN-D4": -42.2, "LC-ωPBE-D3(BJ)": -33.6, "CCSD(T)": -39.1, "ωB97M-V in C-PCM": -42.2}, "energy_without_thermal_terms_by_ωB97M-V_kJ_per_mol": -18.8}, "starts_in_the_search": 17933, "series": ["Si–N(SiH₃)₂, with NH₂ or F on the centre, in which what changes is the number of F groups on the centre", "SiF₃ bound to N, in which what changes is the group that leaves", "SiF₃ bound to SiH₃ through a bridge, in which what changes is the bridge", "SiF₃–N(SiH₃)₂ with each etchant"], "structures_ang": {"the separate cluster": ["F -1.927 -1.935 0.408", "Si -1.650 -0.385 0.175", "F -2.467 0.034 -1.125", "F -2.358 0.335 1.406", "N -0.030 0.000 -0.006", "Si 1.137 -0.373 1.275", "Si 0.601 0.782 -1.466", "H 1.771 0.876 1.752", "H 2.174 -1.291 0.753", "H 0.373 -1.018 2.368", "H 2.046 0.982 -1.212", "H 0.401 -0.089 -2.646", "H -0.073 2.082 -1.682"], "the reactants' complex": ["F 2.200 -1.347 0.052", "Si 1.580 0.091 0.343", "F 1.664 0.365 1.905", "F 2.681 1.069 -0.294", "N 0.092 0.428 -0.358", "Si -1.452 0.486 0.500", "Si 0.000 0.828 -2.082", "O -0.014 -1.896 1.714", "H -2.193 1.621 -0.109", "H -1.238 0.754 1.935", "H -2.249 -0.741 0.288", "H 0.025 2.295 -2.287", "H 1.153 0.201 -2.766", "H -1.275 0.279 -2.598", "H -0.463 -2.594 1.213", "H -0.510 -1.838 2.544"], "saddle 1": ["F 0.843 -1.340 2.123", "Si 1.105 -0.275 0.917", "F 1.551 0.961 1.837", "F 2.351 -0.998 0.220", "N -0.385 -0.257 0.119", "Si -1.854 -0.554 1.050", "Si -0.583 -0.098 -1.624", "O 1.703 1.261 -0.716", "H -2.963 0.148 0.363", "H -1.685 -0.004 2.414", "H -2.172 -2.000 1.131", "H 0.555 -0.704 -2.346", "H -1.811 -0.869 -1.946", "H -0.803 1.301 -2.054", "H 2.636 1.239 -0.982", "H 1.512 2.190 -0.507"], "intermediate 1": ["F 0.821 -1.265 2.082", "Si 1.121 -0.200 0.864", "F 1.531 1.012 1.845", "F 2.369 -1.006 0.243", "N -0.394 -0.224 0.091", "Si -1.826 -0.576 1.052", "Si -0.610 -0.062 -1.646", "O 1.710 1.176 -0.640", "H -2.984 0.035 0.358", "H -1.688 0.033 2.394", "H -2.066 -2.032 1.190", "H 0.508 -0.691 -2.381", "H -1.859 -0.798 -1.969", "H -0.782 1.344 -2.077", "H 2.639 1.140 -0.924", "H 1.508 2.114 -0.481"], "saddle 2": ["F -1.010 -1.702 1.268", "Si -0.976 -1.203 -0.273", "F 0.084 -1.995 -1.213", "F -2.231 -2.177 -0.721", "N 0.222 0.224 0.075", "Si 1.610 0.422 -1.004", "Si 0.407 0.768 1.748", "O -1.856 0.199 -0.791", "H 1.135 0.372 -2.405", "H 2.633 -0.625 -0.772", "H 2.214 1.747 -0.730", "H 1.125 2.064 1.732", "H 1.192 -0.201 2.548", "H -0.936 0.950 2.343", "H -0.934 0.814 -0.509", "H -2.678 0.345 -1.295"], "intermediate 2": ["F 0.300 2.339 -0.177", "Si -0.739 1.342 0.584", "F -0.431 1.125 2.164", "F -1.810 2.579 0.888", "N 0.582 -0.124 0.242", "Si -0.093 -1.773 0.611", "Si 1.373 -0.033 -1.395", "O -1.810 0.407 -0.241", "H -1.054 -1.667 1.722", "H -0.709 -2.279 -0.630", "H 1.063 -2.613 0.994", "H 0.347 0.377 -2.369", "H 2.495 0.918 -1.305", "H 1.865 -1.395 -1.703", "H 1.333 0.047 0.928", "H -2.714 0.750 -0.315"], "saddle 3": ["F 0.191 2.364 -0.144", "Si -0.966 1.603 0.642", "F -0.499 1.201 2.108", "F -1.969 2.822 0.964", "N 0.769 -0.327 0.206", "Si -0.031 -1.839 0.616", "Si 1.467 -0.107 -1.396", "O -1.848 0.542 -0.187", "H -0.967 -1.647 1.745", "H -0.752 -2.295 -0.595", "H 0.964 -2.874 0.999", "H 0.397 0.264 -2.348", "H 2.495 0.954 -1.319", "H 2.099 -1.363 -1.880", "H 1.434 -0.043 0.933", "H -2.785 0.747 -0.344"], "the products' complex": ["F -0.935 -1.113 3.839", "Si -0.755 -0.250 2.521", "F -2.134 -0.296 1.731", "F -0.585 1.257 2.998", "N 0.775 -0.253 -0.943", "Si 1.089 1.481 -0.973", "Si -0.620 -0.982 -1.736", "O 0.469 -0.799 1.680", "H 1.162 2.020 -2.354", "H -0.032 2.133 -0.256", "H 2.370 1.720 -0.273", "H -0.399 -1.149 -3.194", "H -1.757 -0.062 -1.505", "H -0.886 -2.303 -1.123", "H 1.632 -0.796 -1.101", "H 0.604 -0.606 0.689"], "saddle 4": ["F 2.240 0.192 -1.461", "Si 1.263 0.805 -0.336", "F 0.447 1.792 -1.383", "F 1.829 2.059 0.516", "N -0.207 -0.200 0.074", "Si -0.703 -1.463 -1.096", "Si -1.558 0.639 0.899", "O 1.909 -0.361 0.935", "H -1.920 -2.093 -0.540", "H -0.992 -0.836 -2.404", "H 0.409 -2.429 -1.209", "H -2.189 -0.326 1.822", "H -0.969 1.780 1.632", "H -2.530 1.103 -0.114", "H 0.707 -0.644 0.895", "H 2.266 -0.018 1.772"]}, "run_times": ["search by a learned potential (OrbMol-v2) plus a model of solvation, 2 runs (13 to 16 atoms): 105 to 1,090 s each on 16 vCPUs (AMD EPYC).", "convergence of saddles, with the descents to their ends, by B3LYP-D4 in C-PCM water, in PySCF, 4 runs (16 atoms): 154 to 383 s each on 8 vCPUs (AMD EPYC).", "relaxation of the lowest candidates by B3LYP-D4 in C-PCM water, in PySCF, 4 runs (16 atoms): 54 to 443 s each on 8 vCPUs (AMD EPYC, Intel Xeon).", "vibrations by B3LYP-D4 in C-PCM water, in PySCF, 9 runs (13 to 16 atoms): 154 to 301 s each on 16 vCPUs (AMD EPYC, Intel Xeon).", "relaxation of the lowest candidates by B3LYP-D4 in C-PCM water, in PySCF, 4 runs (3 to 13 atoms): 16 to 225 s each on 4 vCPUs (AMD EPYC).", "search by a learned potential (OrbMol-v2) plus a model of solvation, 3 runs (3 to 10 atoms): 10 to 133 s each on 4 vCPUs (AMD EPYC).", "vibrations by B3LYP-D4 in C-PCM water, in PySCF, 3 runs (3 to 10 atoms): 7 to 86 s each on 4 vCPUs (AMD EPYC).", "def2-TZVPD single points in PySCF, in four functionals in SMD water, and in ωB97M-V also in C-PCM and a vacuum, 12 runs (3 to 16 atoms): 18 to 488 s each on 4 vCPUs (AMD EPYC, Intel Xeon)."]}